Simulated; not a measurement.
{"formula": "Sc3IrGa2AlGe2", "space_group": "Amm2", "property": "relaxed structure and formation energy", "method": {"name": "r²SCAN", "program": "dft", "known_error": "On alloys and other crystals with few anions or none in our tests, it missed measured formation enthalpies by 0.05 eV per atom and volumes by 1.5% on average. Its competing phases and elements may have used one too. Put on one zero, their energies agreed within 0.13 meV per atom in nine of ten, but about one magnetic run in fifty ended in another state."}, "notes": ["A learned potential took the relaxation's first steps, and DFT finished it. No distortion of lower symmetry was looked for, except any that an order of spins or orbitals brings, so the crystal may be unstable against one.", "The values with spin–orbit coupling rest on a further run, with no atom moved. All the others leave it out.", "The hull is built from a list of measured and predicted phases of these elements, in the same method. Most of those were relaxed by a learned potential and then loosely by DFT, which in a few left the potential's cell as it was.", "In our tests the cohesive energies of 22 transition metals missed by 0.4 eV per atom on average, and a compound carries its elements' errors in proportion.", "The states at the Fermi level are averaged over about 0.1 eV.", "A label such as Sc1 counts that element's sites, in the structure's order.", "Our list of phases has no other structure of this formula, so none was compared."], "values": {"formation_energy_eV_per_atom": -0.891, "energy_above_hull_meV_per_atom": 0, "cohesive_energy_eV_per_atom": 4.92, "band_gap_eV": 0.0, "states_at_fermi_level_per_eV_per_atom": 0.26, "unenhanced_sommerfeld_coefficient_mJ_per_K2_per_mol_of_atoms": 0.61, "density_g_per_cm3": 6.79, "volume_Å3_per_atom": 17.35, "magnetic_order": "none", "formation_energy_with_spin_orbit_eV_per_atom": -0.888, "band_gap_with_spin_orbit_eV": 0.0, "states_at_fermi_level_with_spin_orbit_per_eV_per_atom": 0.26, "dimensions_of_bonding": 3, "is_polar": true, "nearest_neighbours_Å": {"Ir–Al": 2.54, "Ga–Ge": 2.59, "Sc–Ir": 2.74}, "neighbours": {"Sc1": "1 Ir at 2.76 Å, 4 Ge at 2.85 Å, 2 Al at 3.11 Å, 4 Ga at 3.15 Å and 4 Sc (2 at 3.48 and 2 at 3.49 Å)", "Sc2": "1 Ir at 2.74 Å, 4 Ge (2 at 2.85 and 2 at 2.87 Å), 4 Ga (2 at 3.08 and 2 at 3.12 Å), 2 Al at 3.15 Å and 4 Sc (2 at 3.46, 1 at 3.48 and 1 at 3.49 Å)", "Ir": "2 Al at 2.54 Å, 4 Ga at 2.60 Å and 3 Sc (2 at 2.74 and 1 at 2.76 Å)", "Ga": "2 Ge at 2.59 and 2.60 Å, 2 Ir at 2.60 Å, 1 Al at 2.72 Å, 1 Ga at 2.81 Å and 6 Sc (2 at 3.08, 2 at 3.12 and 2 at 3.15 Å)", "Al": "2 Ir at 2.54 Å, 2 Ge at 2.60 Å, 2 Ga at 2.72 Å and 6 Sc (2 at 3.11 and 4 at 3.15 Å)", "Ge": "2 Ga at 2.59 and 2.60 Å, 1 Al at 2.60 Å and 6 Sc (4 at 2.85 and 2 at 2.87 Å)"}, "shortest_distances_of_other_pairs_Å": {"Ge–Ge": 3.82}, "lowest_mixture_of_other_formulas": [{"formula": "Sc3IrGa3Ge2", "space_group": "P-62m", "share_of_atoms": 0.667, "formation_energy_eV_per_atom": -0.851, "structure_is_from": "Alexandria"}, {"formula": "Sc3IrAl3Ge2", "space_group": "P-62m", "share_of_atoms": 0.333, "formation_energy_eV_per_atom": -0.959, "structure_is_from": "OQMD"}], "energy_above_that_mixture_meV_per_atom": -4}, "structure": {"cell": {"a": 4.062, "b": 11.586, "c": 6.636}, "sites": [["Sc", "2a", 0, 0, 0], ["Sc", "4d", 0, 0.207, 0.3826], ["Ir", "2a", 0, 0, 0.5838], ["Ga", "4e", 0.5, 0.1212, 0.7063], ["Al", "2b", 0.5, 0, 0.355], ["Ge", "4e", 0.5, 0.1648, 0.0896]], "relaxed_in": "r²SCAN", "before_relaxation": {"source": "a calculated one from the Open Quantum Materials Database", "space_group": "Amm2", "cell": {"a": 4.073, "b": 11.66, "c": 6.678}, "sites": [["Sc", "2a", 0, 0, 0], ["Sc", "4d", 0, 0.2074, 0.3812], ["Ir", "2a", 0, 0, 0.582], ["Ga", "4e", 0.5, 0.1214, 0.7056], ["Al", "2b", 0.5, 0, 0.3521], ["Ge", "4e", 0.5, 0.1648, 0.0888]]}}, "notes_on_the_results": {"notes": ["The formation energy is relative to hcp Sc (ferromagnetic in r²SCAN, unlike the real metal; the moments lower it by about 40 meV per atom), fcc Ir, α-Ga, fcc Al and diamond Ge.", "No lower state came from starting with parallel spins."]}, "run_times": {"relaxation_and_ground_state": ["The learned potential PET-MAD, first guess at the structure, which DFT may not use (9 atoms): 20 s on 4 vCPUs (Intel Xeon).", "r²SCAN single point, 5 runs (9 atoms): from 16 s (60 k-points, spin-polarised) to 35 s (540 k-points) on 4 vCPUs (AMD EPYC), summing to 2.1 min.", "r²SCAN relaxation (9 atoms, 240 k-points, 6 steps): 15 s on 16 vCPUs (AMD EPYC).", "r²SCAN single point with band energies (9 atoms, 288 k-points, bands at 237 k-points): 20 s on 16 vCPUs (AMD EPYC).", "r²SCAN single point with density of states (9 atoms, 175 k-points, 1,400-point k-mesh for the density of states): 16 s on 16 vCPUs (AMD EPYC).", "r²SCAN+SOC single point with density of states (9 atoms, 175 k-points, 1,400-point k-mesh for the density of states): 63 s on 16 vCPUs (AMD EPYC).", "Together these used 40 vCPU-minutes."]}}